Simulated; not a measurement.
{"formula": "La2Zn7Ge", "space_group": "P-4m2", "property": "relaxed structure and formation energy", "method": {"name": "r²SCAN", "program": "dft", "known_error": "On alloys and other crystals with few anions or none in our tests, it missed measured formation enthalpies by 0.05 eV per atom and volumes by 1.5% on average. Its competing phases and elements may have used any of our builds. Put on one zero, their energies agreed within 0.13 meV per atom in nine of ten, but about one magnetic run in fifty ended in another state."}, "notes": ["A learned potential took the relaxation's first steps, and DFT finished it. No distortion of lower symmetry was looked for, except any that an order of spins or orbitals brings, so the crystal may be unstable against one.", "The hull is built from a list of measured and predicted phases of these elements, in the same method. Most of those were relaxed by a learned potential and then loosely by DFT, which in a few left the potential's cell as it was.", "The states at the Fermi level are averaged over about 0.1 eV.", "A label such as Zn1 counts that element's sites, in the structure's order.", "The formation energy is relative to double hcp La, hcp Zn and diamond Ge.", "Our list of phases has no other structure of this formula, so none was compared."], "structure": {"cell": {"a": 4.313, "c": 10.398}, "sites": [["La", "2g", 0, 0.5, 0.2496], ["Zn", "1a", 0, 0, 0], ["Zn", "1b", 0.5, 0.5, 0], ["Zn", "1c", 0.5, 0.5, 0.5], ["Zn", "2g", 0, 0.5, 0.6346], ["Zn", "2g", 0, 0.5, 0.8722], ["Ge", "1d", 0, 0, 0.5]], "relaxed_in": "r²SCAN", "before_relaxation": {"source": "a calculated one from the Alexandria database", "space_group": "P-4m2", "cell": {"a": 4.368, "c": 10.402}, "sites": [["La", "2g", 0, 0.5, 0.2494], ["Zn", "1a", 0, 0, 0], ["Zn", "1b", 0.5, 0.5, 0], ["Zn", "1c", 0.5, 0.5, 0.5], ["Zn", "2g", 0, 0.5, 0.6342], ["Zn", "2g", 0, 0.5, 0.8722], ["Ge", "1d", 0, 0, 0.5]]}}, "values": {"formation_energy_eV_per_atom": -0.422, "energy_above_hull_meV_per_atom": 51, "cohesive_energy_eV_per_atom": 2.63, "band_gap_eV": 0.0, "states_at_fermi_level_per_eV_per_atom": 0.41, "unenhanced_sommerfeld_coefficient_mJ_per_K2_per_mol_of_atoms": 0.96, "density_g_per_cm3": 6.94, "volume_Å3_per_atom": 19.35, "magnetic_order": "none", "dimensions_of_bonding": 3, "is_polar": false, "nearest_neighbours_Å": {"Zn–Zn": 2.47, "Zn–Ge": 2.57, "La–Zn": 3.28}, "neighbours": {"La": "14 Zn at 3.28 to 3.38 Å and 2 Ge at 3.38 Å", "Zn1 and Zn2": "8 Zn (4 at 2.53 and 4 at 3.05 Å) and 4 La at 3.37 Å [distorted cuboctahedron]", "Zn3": "4 Zn at 2.57 Å, 4 Ge at 3.05 Å and 4 La at 3.38 Å [distorted cuboctahedron]", "Zn4": "3 Zn (1 at 2.47 and 2 at 2.57 Å), 2 Ge at 2.57 Å and 4 La at 3.28 Å", "Zn5": "5 Zn (1 at 2.47 and 4 at 2.53 Å) and 4 La at 3.30 Å", "Ge": "8 Zn (4 at 2.57 and 4 at 3.05 Å) and 4 La at 3.38 Å [distorted cuboctahedron]"}, "lowest_mixture_of_other_formulas": [{"formula": "La3Zn22", "space_group": "I4_1/amd", "share_of_atoms": 0.5, "formation_energy_eV_per_atom": -0.314, "structure_is_from": "the Materials Project"}, {"formula": "La2Zn5Ge", "space_group": "Cmcm", "share_of_atoms": 0.32, "formation_energy_eV_per_atom": -0.537, "structure_is_by_analogy": true}, {"formula": "LaZnGe", "space_group": "P6_3/mmc", "share_of_atoms": 0.18, "formation_energy_eV_per_atom": -0.802, "structure_is_by_analogy": true}], "energy_above_that_mixture_meV_per_atom": 51}, "notes_on_the_results": {"notes": ["No lower state came from starting with parallel or opposed spins."]}, "run_times": {"relaxation_and_ground_state": ["The learned potential PET-MAD, first guess at the structure, which DFT may not use (10 atoms): 14 s on 4 vCPUs (AMD EPYC).", "r²SCAN single point, 8 runs (10 atoms): from 11 s (192 k-points, light settings) to 44 s (192 k-points, spin-polarised, light settings) on 4 vCPUs (AMD EPYC), summing to 3.1 min.", "r²SCAN single point, 4 runs (20 atoms, spin-polarised, light settings): from 11 s (98 k-points) to 21 s (96 k-points) on 16 vCPUs (AMD EPYC), summing to 63 s.", "r²SCAN relaxation (10 atoms, 196 k-points, 5 steps): 28 s on 4 vCPUs (AMD EPYC).", "r²SCAN single point with band energies (10 atoms, 256 k-points, bands at 115 k-points): 14 s on 16 vCPUs (AMD EPYC).", "Together these used 36 vCPU-minutes."]}}